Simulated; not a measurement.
{"formula": "CuMg2InS4", "space_group": "I-42m", "property": "quasiparticle band gap", "method": {"name": "G₀W₀ from r²SCAN with the DFT code's correction for the incomplete basis, without phonons or spin–orbit coupling, but for the values that name the coupling", "program": "The DFT code, with the basis correction from", "known_error": "In our tests on 40 compounds of Cu, G₀W₀ from r²SCAN with the basis correction and the self-energy's diagonal alone missed 26 measured band gaps by 0.3 eV on average (by 14% in the median) and by 0.8 at worst, and was too wide in 6 and too narrow in 20. It lay from 0.19 eV below to 0.78 eV above the 14 measured optical gaps, which excitons can lower, and differed from them by 7% in the median. Spin–orbit coupling was included in those tests."}, "notes": ["For the gap with spin–orbit coupling, each band edge is moved as the coupling moves it in r²SCAN.", "Excitons absorb light below this gap: by some tens of meV in a covalent semiconductor, by up to several tenths of an eV in an oxide, and by 1 to 4 eV where molecular ions or separate groups, such as NO₂⁻ or VO₄³⁻, hold them.", "Coordinates of k are in the reciprocal axes of the conventional cell."], "caution": "Some of these results are doubtful; see the notes after them.", "values": {"band_gap_eV": 2.58, "gap_type": "direct, or nearly so", "valence_top_at": "Γ", "conduction_bottom_at": "Γ", "least_direct_gap_eV": 2.58, "numerical_error_eV": 0.26, "quasiparticle_weight_at_valence_top": 0.69, "quasiparticle_weight_at_conduction_bottom": 0.79, "gap_between_the_same_states_in_r²SCAN_eV": 1.53, "gap_between_the_same_states_with_bare_exchange_eV": 11.0, "band_gap_with_spin_orbit_eV": 2.55, "least_direct_gap_with_spin_orbit_eV": 2.55}, "structure": {"cell": {"a": 5.609, "c": 11.159}, "sites": [["Cu", "2a", 0, 0, 0], ["Mg", "4d", 0, 0.5, 0.25], ["In", "2b", 0, 0, 0.5], ["S", "8i", 0.2385, 0.2385, 0.1223]], "relaxed_in": "r²SCAN", "starting_structure": "a calculated one, made by putting other elements into a structure from the Materials Project or the Crystallography Open Database and relaxing it with the learned potential PET-OMat"}, "ground_state": {"method": "r²SCAN", "program": "dft", "energy_above_hull_meV_per_atom": 28, "band_gap_eV": 1.53, "magnetic_order": "none"}, "notes_on_the_results": {"notes": ["Other k-points, in another valley or along a flat band, lie so near an edge in energy that whether the gap is direct is too close to tell. Taken at face value, the valence band is 0.02 eV lower at a point near k = (0.17, 0.17, 0) than at Γ.", "On 32 k-points, with the screening and the empty bands cut off at 100 eV, G₀W₀'s gap is an unconverged 2.09 eV between the final edge states. Extrapolating the mesh, from 16 and 32 points, changes that by +0.06 eV. The DFT code's own correction for the incomplete basis, taken from two further runs on that finer mesh, one without it and one with it and with the program's own choice of bands and screening cutoff, changes it by +0.43 eV. The numerical error is about ±0.26 eV, mostly from the basis. The basis's share of that error isn't measured for this crystal, but is taken as 40% of the correction, and at least 0.25 eV.", "The compact d levels of Cu converge very slowly with the basis in GW, so where they form a band edge, the gap rests on the DFT code's correction for that basis, and may be off by a few tenths of an eV.", "As is usual, this G₀W₀ takes only the self-energy's diagonal, and linearises the quasiparticle equation. The weights Z are from the runs without the basis correction.", "The DFT code gives the quasiparticle levels and their correction for the basis, and our own scripts extrapolate them in k-points and interpolate them onto a denser mesh of k-points."]}, "run_times": {"this_property": ["G₀W₀@r²SCAN quasiparticle energies with their ground state, 2 runs (8 atoms, 437 bands, 100 eV screening cutoff): 15 s (16 k-points) and 25 s (32 k-points) on 4 vCPUs (AMD EPYC).", "r²SCAN single point with band energies (8 atoms, 75 k-points, bands at 5 k-points): 9 s on 4 vCPUs (AMD EPYC).", "G₀W₀@r²SCAN quasiparticle energies without the basis correction, with their ground state (8 atoms, 32 k-points, 437 bands, 100 eV screening cutoff): 34 s on 4 vCPUs (Intel Xeon).", "G₀W₀@r²SCAN quasiparticle energies with the basis correction, with their ground state (8 atoms, 32 k-points, 262 bands, 101 eV screening cutoff): 32 s on 4 vCPUs (Intel Xeon).", "r²SCAN+SOC single point with band energies (8 atoms, 75 k-points, with a search for the band edges over many further k-points): 11 s on 16 vCPUs (AMD EPYC).", "Together these used 11 vCPU-minutes."]}}